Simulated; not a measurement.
{"formula": "Fe7(HPO4)4(PO4)2", "space_group": "P-1", "property": "band gap and magnetic moments under pressure", "method": {"name": "r²SCAN+U (U = 2.5 eV on Fe), from cells of slightly less and more volume with the shape and atoms relaxed, at 0 K", "program": "dft", "known_error": "In our tests of r²SCAN on nine mostly stiff crystals without moments, the gap's dE/d ln V was on average 1.0 eV from the measured one and its dE/dP 7 meV per GPa, though a soft crystal's error per GPa can be many times that, and those tests say nothing of a magnet's slopes."}, "notes": ["The remaining notes are on the crystal's structure and ground state.", "In our tests on oxides, the gap in r²SCAN with a U missed measured ones by 0.5 eV on average, and was about as often too wide as too narrow.", "r²SCAN+U can choose the wrong magnetic order, or give one to a crystal that really has none."], "caution": "Some of these results are doubtful; see the notes after them.", "values": {"gap_slope_with_pressure_meV_per_GPa": null, "gap_slope_with_log_volume_eV": null, "least_direct_gap_slope_with_log_volume_eV": null, "log_moment_slope_with_log_volume": 0.03, "hydrostatic_bulk_modulus_GPa": 94.2}, "structure": {"cell": {"a": 6.606, "b": 8.024, "c": 9.445, "alpha": 103.32, "beta": 109.65, "gamma": 101.39}, "sites": [["Fe", "1a", 0, 0, 0], ["Fe", "2i", 0.0554, 0.7097, 0.5145], ["Fe", "2i", 0.2662, 0.8079, 0.2758], ["Fe", "2i", 0.3909, 0.4569, 0.1182], ["H", "2i", 0.1833, 0.8773, 0.8095], ["H", "2i", 0.3375, 0.258, 0.5806], ["P", "2i", 0.0855, 0.5812, 0.8306], ["P", "2i", 0.2263, 0.1426, 0.7779], ["P", "2i", 0.4073, 0.2215, 0.3692], ["O", "2i", 0.0157, 0.1651, 0.6613], ["O", "2i", 0.0569, 0.545, 0.6559], ["O", "2i", 0.1022, 0.7796, 0.9025], ["O", "2i", 0.1218, 0.5427, 0.1651], ["O", "2i", 0.2155, 0.9369, 0.7298], ["O", "2i", 0.2321, 0.1862, 0.9456], ["O", "2i", 0.2727, 0.0424, 0.2322], ["O", "2i", 0.2571, 0.255, 0.4693], ["O", "2i", 0.3016, 0.5416, 0.921], ["O", "2i", 0.3818, 0.7966, 0.5097], ["O", "2i", 0.4345, 0.2429, 0.7582], ["O", "2i", 0.4529, 0.3735, 0.3068]], "relaxed_in": "r²SCAN+U (U = 2.5 eV on Fe)", "starting_structure": "a measured one from the Crystallography Open Database"}, "ground_state": {"method": "r²SCAN+U", "program": "dft", "energy_above_hull_meV_per_atom": 3, "band_gap_eV": 2.87, "magnetic_order": "ferrimagnetic", "kind_of_order_is_decided_in_this_method": false}, "notes_on_the_results": {"notes": ["With 2% less and more volume (steps of 0.02 in ln V), and the shape and atoms relaxed, in the same magnetic order, the pressure changes by +1.98 and −1.79 GPa, which is a bulk modulus of 94.2 GPa. Each 1% of volume changes a by 0.33%, b by 0.21% and c by 0.30%, and the angles too.", "The r²SCAN+U gap changes by +26 meV when squeezed and by −9 meV when stretched. Those make no single slope. The squeezed side alone gives a dE/d ln V of −1.29 eV and the stretched side −0.46, and neither counts as a result.", "The least direct gap changes by +28 meV when squeezed and by −12 meV when stretched. Those make no single slope. The squeezed side alone gives a dE/d ln V of −1.40 eV and the stretched side −0.58, and neither counts as a result.", "The integral of the spin density's size, which is 0.68 μB per atom, changes by −0.07% when squeezed and by +0.06% when stretched, so d ln m/d ln V is 0.03. The net moment doesn't change.", "The remaining notes are on the crystal's structure and ground state.", "The magnetic order is undecided, since the lowest states are too close to rank with confidence."]}, "run_times": {"this_property": ["r²SCAN+U relaxation in a fixed cell, 11 runs (41 atoms, 96 k-points, spin-polarised): from 5.3 min to 11 min (both of those: 5 steps) on 16 vCPUs (Intel Xeon), summing to 82 min.", "r²SCAN+U single point with band energies, 3 runs (41 atoms, 96 k-points, spin-polarised): from 2.6 min (bands at 54 k-points) to 4.6 min (bands at 81 k-points) on 16 vCPUs (Intel Xeon), summing to 10 min.", "Together these used 25 vCPU-hours."]}}